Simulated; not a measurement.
{"formula": "Mg4Cu3Au", "space_group": "P4/mmm", "property": "Bader charges", "method": {"name": "r²SCAN, with Bader's analysis of the density", "program": "our DFT code", "known_error": "In our tests on over 100 crystals, our DFT code's and VASP's mean charges of an element differed by 0.01 e in the median, and by about 0.3 e at most, in perchlorates, where our DFT code's match a calculation with all the electrons."}, "notes": ["Sites are numbered by element in the order of the structure's list, and are given only where an element's atoms differ by 0.05 e or more.", "A Bader charge is not an oxidation state: in a salt it's usually smaller, and in an alloy it also counts how the atoms share the space.", "Our own script averages the atoms' charges, and gives any maximum of the density on a bond between two like atoms of a non-metal or metalloid to those atoms.", "Electrons between the atoms, as in an electride, count as an atom's unless the density has a maximum there.", "The values leave out spin–orbit coupling."], "structure": {"cell": {"a": 4.45, "c": 6.374}, "sites": [["Mg", "4i", 0, 0.5, 0.244], ["Cu", "1a", 0, 0, 0], ["Cu", "1b", 0, 0, 0.5], ["Cu", "1c", 0.5, 0.5, 0], ["Au", "1d", 0.5, 0.5, 0.5]], "relaxed_in": "r²SCAN", "starting_structure": "a calculated one from the Alexandria database"}, "values": {"mean_charges_e": {"Mg": 1.57, "Cu": -1.37, "Au": -2.18}, "charges_of_unlike_sites_e": {"Cu1": -1.66, "Cu2": -1.07, "Cu3": -1.38}, "mean_basin_volumes_Å3": {"Mg": 5.8, "Cu": 23.8, "Au": 31.8}}, "ground_state": {"method": "r²SCAN", "program": "our DFT code", "energy_above_hull_meV_per_atom": 72, "magnetic_order": "none"}, "run_times": {"this_property": ["Our DFT code, r²SCAN single point with Bader charges (8 atoms, 720 k-points): 22 s on 4 vCPUs (AMD EPYC)."]}}